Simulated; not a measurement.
{"formula": "Sr2Bi3", "space_group": "Immm", "property": "plasma frequency and Fermi velocity", "method": {"name": "r²SCAN+rVV10", "program": "The DFT code and BoltzTraP2 26.3.1", "known_error": "In our tests on 28 metals, its plasma frequencies missed the measured ones by 13% in the median and were mostly too high, most of all in the magnets Fe and FeSn, at 1.7 and 2.6 times the measured."}, "notes": ["BoltzTraP2 interpolated the bands from 1408 irreducible k-points. The sums over the Fermi surface are at 300 K, without spin–orbit coupling. The plasma frequency is Drude's, unscreened. All electrons are taken to have one mean free path λ, which isn't calculated. Correlations that make electrons heavier are left out."], "caution": "The crystal's structure or ground state is in some doubt; see the notes after the results.", "values": {"plasma_frequency_eV": 4.44, "rms_fermi_velocity_1e5_m_per_s": 7.61, "resistivity_times_mean_free_path_1e-16_ohm_m2": 21.8, "lowest_plasma_frequency_eV": 1.21, "highest_plasma_frequency_eV": 6.85, "resistivity_times_mean_free_path_along_best_axis_1e-16_ohm_m2": 9.98, "resistivity_times_mean_free_path_along_worst_axis_1e-16_ohm_m2": 145}, "structure": {"cell": {"a": 4.574, "b": 7.99, "c": 9.587}, "sites": [["Sr", "4i", 0, 0, 0.2754], ["Bi", "2b", 0, 0.5, 0.5], ["Bi", "4g", 0, 0.2976, 0]], "relaxed_in": "r²SCAN+rVV10", "starting_structure": "a calculated one from the Alexandria database"}, "ground_state": {"method": "r²SCAN+rVV10", "program": "dft", "energy_above_hull_meV_per_atom": 9, "magnetic_order": "none"}, "notes_on_the_results": {"notes": ["The plasma frequency is 6.85 eV along b, 3.28 along a and 1.21 along c, with a root mean square of 4.44. On their own k-mesh, these sums have 0.46 states per eV and atom at the Fermi level.", "The resistivity times λ is 9.98 × 10⁻¹⁶ Ω m² along b, 33.0 along a and 145 along c, with a harmonic mean of 21.8.", "The remaining notes are on the crystal's structure and ground state.", "The crystal lies 9 meV per atom above another structure of this formula, a measured one (COD 4002360) in space group Pnna."]}, "run_times": {"this_property": ["r²SCAN+rVV10 single point with band energies (5 atoms, 288 k-points, bands at 78 k-points): 10 s on 4 vCPUs (AMD EPYC).", "r²SCAN+rVV10 single point with band energies, 6 runs (5 atoms, 288 k-points): from 5 s (bands at 320 k-points) to 19 s (bands at 1,408 k-points) on 16 vCPUs, summing to 52 s.", "BoltzTraP2, band interpolation and Boltzmann transport, 4 runs (5 atoms): from 7 s (3 bands, 78 irreducible k-points) to 14 s (4 bands, 1,408 irreducible k-points) on 4 vCPUs (AMD EPYC), summing to 39 s.", "Together these used 17 vCPU-minutes."]}}